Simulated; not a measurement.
{"formula": "Ba2SrAl2P4", "space_group": "C2/m", "property": "band gap under pressure", "method": {"name": "r²SCAN+rVV10, from cells of slightly less and more volume with the shape and atoms relaxed, at 0 K", "program": "dft", "known_error": "In our tests of r²SCAN on nine mostly stiff crystals without moments, the gap's dE/d ln V was on average 1.0 eV from the measured one and its dE/dP 7 meV per GPa, though a soft crystal's error per GPa can be many times that."}, "caution": "The crystal's structure or ground state is in some doubt; see the notes after the results.", "values": {"gap_slope_with_pressure_meV_per_GPa": -54.3, "gap_slope_with_log_volume_eV": 2.49, "least_direct_gap_slope_with_log_volume_eV": 2.34, "hydrostatic_bulk_modulus_GPa": 45.8}, "structure": {"cell": {"a": 15.961, "b": 4.06, "c": 7.732, "beta": 111.05}, "sites": [["Ba", "4i", 0.1235, 0, 0.5438], ["Sr", "2a", 0, 0, 0], ["Al", "4i", 0.3275, 0, 0.0269], ["P", "4i", 0.2125, 0, 0.1707], ["P", "4i", 0.4684, 0, 0.2558]], "relaxed_in": "r²SCAN+rVV10", "starting_structure": "a calculated one from the Alexandria database"}, "ground_state": {"method": "r²SCAN+rVV10", "program": "dft", "energy_above_hull_meV_per_atom": 30, "band_gap_eV": 0.61, "magnetic_order": "none"}, "notes_on_the_results": {"notes": ["With 2% less and more volume (steps of 0.02 in ln V), and the shape and atoms relaxed, the pressure changes by +0.98 and −0.86 GPa, which is a bulk modulus of 45.8 GPa. Each 1% of volume changes a by 0.37%, b by 0.27% and c by 0.46%, and the angles too.", "The r²SCAN+rVV10 gap changes by −50 meV when squeezed and by +50 meV when stretched, so dE/d ln V is 2.49 eV and dE/dP is −54.3 meV per GPa.", "The least direct gap changes by −48 meV when squeezed and by +46 meV when stretched, so its dE/d ln V is 2.34 eV and its dE/dP is −51.0 meV per GPa.", "The remaining notes are on the crystal's structure and ground state.", "At its size, the gap in r²SCAN+rVV10 is typically 20 to 40% too narrow, by our tests, and can be under half the real one."]}, "run_times": {"this_property": ["r²SCAN+rVV10 relaxation in a fixed cell, 7 runs (9 atoms, 160 k-points): from 8 s (3 steps) to 19 s (6 steps) on 16 vCPUs (AMD EPYC), summing to 93 s.", "r²SCAN+rVV10 single point with band energies, 3 runs (9 atoms, bands at 45 k-points): from 7 s (96 k-points) to 8 s (108 k-points) on 16 vCPUs (AMD EPYC), summing to 22 s.", "Together these used 31 vCPU-minutes."]}}